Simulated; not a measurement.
{"formula": "HgIn2Te4", "space_group": "I-42m", "property": "the elastic constants, and the bulk, shear and Young's moduli", "method": {"name": "small strains, starting from the crystal as relaxed in rVV10", "program": "VASP 6.6.1", "run_in": "rVV10", "as_run": ["VASP strained the relaxed crystal, in rVV10."], "in_general": "The cell is strained slightly along each independent direction, its atoms are relaxed, and the elastic constants are read from the stresses, in the ground state's own method and magnetic order. The moduli are Hill's means for a dense polycrystal at 0 K. They say how a perfect crystal gives at first, and nothing of when it yields or breaks. Our DFT code, VASP or ABINIT gives the forces and stresses, and our own scripts fit the constants to them. Outside our DFT code they also relax the atoms, and they correct VASP's stress for its cutoff.", "caveats": ["Two orderings of Hg and In have been reported. This is the one in I-42m, and the one in I-4 is calculated apart."]}, "notes": ["VASP strained the relaxed crystal, in rVV10."], "values": {"bulk_modulus_in_GPa": 28, "shear_modulus_in_GPa": 13, "Young's_modulus_in_GPa": 34}, "structure": {"cell": {"a": 6.321, "c": 12.831}, "sites": [["Hg", "2a", 0, 0, 0], ["In", "4d", 0, 0.5, 0.25], ["Te", "8i", 0.2846, 0.2846, 0.1113]], "relaxed_in": "rVV10", "starting_structure": "a guess, made by ordering Hg and In as in a defect stannite, in the cell of an entry of the Crystallography Open Database"}, "notes_on_the_results": {"notes": ["Elastic constants in GPa (atoms relaxed under strains of about 1%, x along a and y in the plane of a and b): C₁₁ = 39.5, C₁₂ = 26.7, C₁₃ = 21.4, C₃₃ = 37.1, C₄₄ = 16.7, C₆₆ = 22.5.", "A polycrystal, by Hill's mean: bulk modulus 28.2 GPa, shear modulus 12.9 GPa, Young's modulus 33.7 GPa, Poisson's ratio 0.30."]}, "run_times": {"this_calculation": ["The learned potential PET-OMat, finite-difference Hessian to precondition DFT's relaxation, 4 runs (7 atoms): 11 s each on 4 vCPUs (AMD EPYC), summing to 44 s.", "VASP, rVV10 relaxation in a fixed cell for the elastic constants, 4 runs (7 atoms, 11×11×11 k-mesh, 3 steps): 12 to 33 min each on 16 vCPUs, summing to 86 min.", "Together these used 23 vCPU-hours."]}}